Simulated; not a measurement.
{"formula": "Rh3IrPt12", "space_group": "P4/mmm", "property": "band gap", "method": {"name": "HSE06, without phonons or spin–orbit coupling", "program": "dft", "known_error": "In our tests HSE06 closed several narrow gaps, of up to 0.3 eV, and an optical one of 0.75 eV. A zero can also be false where the real crystal has a lower symmetry."}, "notes": ["The remaining notes are on the crystal's structure and ground state.", "A non-collinear magnetic order, of which none was calculated, may be lower.", "The magnetic orders were compared without spin–orbit coupling, which is strong on Rh, and can change which is lowest."], "caution": "Some of these results are doubtful; see the notes after them.", "structure": {"cell": {"a": 3.91, "c": 15.62}, "sites": [["Rh", "1a", 0, 0, 0], ["Rh", "2g", 0, 0, 0.2502], ["Ir", "1b", 0, 0, 0.5], ["Pt", "1c", 0.5, 0.5, 0], ["Pt", "1d", 0.5, 0.5, 0.5], ["Pt", "2h", 0.5, 0.5, 0.2494], ["Pt", "4i", 0, 0.5, 0.1247], ["Pt", "4i", 0, 0.5, 0.375]], "relaxed_in": "r²SCAN", "starting_structure": "a calculated one from the Alexandria database"}, "values": {"band_gap_eV": 0.0}, "ground_state": {"method": "r²SCAN", "program": "dft", "energy_above_hull_meV_per_atom": 31, "band_gap_eV": 0.0, "band_gap_with_spin_orbit_eV": 0.0, "magnetic_order": "antiferromagnetic", "kind_of_order_is_decided_in_this_method": false}, "notes_on_the_results": {"notes": ["HSE06's result is from a start with a U on the d or f orbitals (but none in the result), which ends 1 meV per atom below the usual start, with no atom moved.", "The moments change markedly in HSE06: one on Rh is 1.37 μB, against 0.46 μB in r²SCAN.", "In a metal a hybrid usually overstates the moments of d electrons, so the larger moment needn't be the right one.", "The remaining notes are on the crystal's structure and ground state.", "The magnetic order is undecided, since the lowest states are too close to rank with confidence. DFT often gives a metal weak moments that the real one lacks, so this one's may not be real.", "Spin–orbit coupling takes the ground state's largest spin moment from 0.81 to 0.21 μB."]}, "run_times": {"this_property": ["HSE06 single point with band energies, 2 runs (32 atoms, 25 k-points, bands at 3 k-points, spin-polarised): 1.7 to 1.8 min each on 32 vCPUs (Intel Xeon).", "HSE06 single point (32 atoms, 25 k-points, spin-polarised): 66 s on 32 vCPUs (Intel Xeon).", "Together these used 2.5 vCPU-hours."]}}